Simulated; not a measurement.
{"what": "the Si 2p XPS line at a defect", "defect": "a vacancy of Si", "place": "6.7 Å into the Si from interface 1, Si(110) under SiO₂", "stack": "SiO₂ on Si(110)", "series": ["XPS lines: the Si vacancy in a stack of SiO₂ on Si(110), by its depth at interface 1, Si(110) under SiO₂"], "model": "The clean cell has 231 atoms and is 10.9 × 11.5 Å in the plane. It repeats 19 Å of Si and 12 Å of amorphous SiO₂, with no vacuum. In the plane the Si has r²SCAN's lattice constant (a = 5.444 Å). The film is one small, fully bonded network of about 2.3 g/cm³, which stands in for the glass. The channel's atoms with one, two and three bonds to O number 10, 1 and 0 at interface 1, and 10, 0 and 0 at interface 2. The cell is one of 48 networks that were annealed by switching bonds under a model of springs, with six H atoms on chosen sorts of site. The learned potential PET-MAD relaxed the lowest, and r²SCAN chose among eight for a low energy, a clean gap, a small field in the channel and a usual density. The cell was aged until 47 anneals and pushes with PET-MAD proposed nothing that r²SCAN put 0.01 eV lower. r²SCAN then relaxed its atoms and its period. A real interface has many local structures, and this is only one.", "method": "XPS binding energies by ΔSCF in VASP 6.6.1, with plane waves to 420 eV and PAW potentials, in the screened hybrid HSE06, the meta-GGA r²SCAN and the GGA PBEsol, each self-consistent. A binding energy is the total energy with one core electron taken from one atom, less the ground state's, with the atoms held. The valence electrons relax about the hole. The hole is spherical and has no spin, and the other core electrons are frozen, so there are no multiplets, spin–orbit splittings, satellites or widths. The structures were relaxed beforehand in our DFT code's HSE06. The runs have the one k-point (¼, ¼, ¼). The electron leaves the cell, and the hole's periodic images are removed by this study's own solution of Komsa and Pasquarello's model, with the layers' calculated optical permittivities. That leaves a lone hole at its nearest interface, with the thick layer on each side going on for ever, and with any layer of under 8.5 Å between them as it is. No layer has free carriers. The defect has the lowest form that a search found near its site, from starts that were built by rule or proposed by learned potentials. It's named as it was built, and its bonds show what it became. Only a few of the added and near atoms have a hole. Most near ones were picked for a bond to an added atom or for the largest change of their potential in our DFT code, so they aren't typical. Each charge has the spin that a search for lower electronic states found in our DFT code, and keeps it with the hole. Of the charges that stayed at the defect, those given are up to three that HSE06 has lowest as the Fermi level crosses the gap of Si, with the one at its top, and the neutral one of a bare O vacancy. None under −4 was tried, and those over +4 only for some impurities and added protons. The defect's own images are removed by that model too, with static permittivities, and its cell is lined up with the clean stack at the far atoms. The PAW files are H, O and Si_GW. VASP's warning from BRMIX comes once, as a charged cell's run starts from neutral atoms' densities, and is harmless there. Where mixing didn't settle, a run went on by direct minimisation, and any error from FEXCP is that first try's.", "known_errors": "Against measurements, this study's HSE06 values (r²SCAN's at metals) were off on average by 0.32 eV (28.4%) in 55 shifts of atoms at interfaces or defects (with the right sign in 50 of the 51 of 0.3 eV or more), 0.33 eV (12.1%) in 16 shifts between layers (with the right sign in 16 of the 16 of 0.3 eV or more) and 0.42 eV (42% of a typical shift of 1 eV) in 38 lines counted from another element's or from a metal's Fermi level. Our marks are 25% with nine right signs in ten for each of the first two groups, and 0.5 eV for the third. By those, the first misses. Without GeO₂'s values, whose miss led us to change Ge's PAW file, the first group was 0.29 eV (26.6%) off, and the first misses. 49 more measured values have no calculated one. A measured peak's assignment to a bonding is itself often inferred, and some were measured on another shell, as Ga's and Ge's 3d. Of the shifts in the first two groups, Si's 36 were 0.20 eV (10.8%) off. As a test of the frozen core, HSE06's shifts between gas molecules were set against all-electron ΔSCF in PySCF: Si 2p was, on average over 5 shifts, 0.26 eV (12%) too large. In r²SCAN, a cell of twice the area moved six shifts in three clean stacks by up to 0.04 eV (4% of a shift of 1 eV), and a 4 × 4 mesh of k-points by up to 0.01. A shift between two layers includes this model's interface dipole. Its error can only be judged from the band offsets, which have the functional's own error too. In our DFT code's HSE06 its barrier for holes from Si into amorphous SiO₂, as a mean over its interfaces, is 0.91 eV (20%) under the median of 4 laboratories' measurements. Over this study's defects the size checks average 0.02, 0.03 and 0.07 eV at charges 0, ±1 and ±2 (about 9, 3 and 6% of the initial-state changes), though far-reaching forms have none. At ±3 and ±4, where few have one, the correction for the defect's images averages 0.4 eV (25%). No higher charge has one, so those are the least sure. ", "notes": ["The Fermi levels given are this cell's. With the changes of HSE06's energies in a cell of twice the area, another charge is the lowest over 13% of the gap.", "An unpaired electron splits the lines of the atoms that it lies on, and the values are of the mean."], "conventions": "A shift is positive where the binding energy is higher, and counts from a layer's mean line in the clean stack: Si 2p from that of the Si. A mean line is that of the layer's regular inner atoms, with their mean initial state and the mean screening of up to three of them. A shift's initial-state part is that of the core's Kohn–Sham level in the ground state, and its final-state part is the rest, which comes from how the hole is screened. Each binding energy is calculated as a difference from the same line in a gas, and put on an absolute scale by the measured Si 2p at 107.3 eV in SiH₄ (as given in Ozaki, arXiv:1607.05544, 2016). A shift uses no measured value. The valence edge of Si is its bulk's, at the layer's middle in the clean stack, in each functional's own bands, and a crystal's includes spin–orbit coupling. Its distance from this cell's last filled level is our DFT code's, with r²SCAN's for PBEsol. A measurement from the Fermi level is higher by that level's height over the edge. An IAO charge is an atom's charge in our DFT code's intrinsic atomic orbitals, in HSE06, without the hole. Atoms keep their numbers in the clean stack. A depth counts from the plane that divides two layers, which an interface's own atoms can lie on either side of. Both interfaces are Si(110) under SiO₂. Added atoms follow the last. A change is an atom's binding energy with the defect, less its own in the clean stack. Places in Å count from the defect's centre, with z across the layers. A size check is what a cell of twice the area, relaxed again, would add to a line's initial-state part, going by the potential at that atom in our DFT code's HSE06. The values don't include it.", "mean_lines_of_the_clean_stack": [{"line": "Si 2p", "layer": "Si", "inner_atoms": 72, "of_which_a_hole_counts_in_the_mean": 1, "shift_eV": "the zero", "Si 2p binding energy from the valence edge of Si, eV": {"HSE06": 99.14, "r²SCAN": 99.28, "PBEsol": 99.59}, "standard_deviation_of_their_initial_state_shifts_in_PBEsol_eV": 0.04, "slope_of_the_layer's_initial_state_shifts_along_z_in_PBEsol_eV_per_nm": 0.02, "part of the line that is screening by the other layers, in the continuum model, eV": 0.02}, {"line": "Si 2p", "layer": "amorphous SiO₂", "inner_atoms": 17, "of_which_a_hole_counts_in_the_mean": 3, "shift_eV": {"HSE06": 3.9, "r²SCAN": 4.02, "PBEsol": 3.65}, "Si 2p binding energy from the valence edge of Si, eV": {"HSE06": 103.04, "r²SCAN": 103.3, "PBEsol": 103.24}, "standard_deviation_of_their_initial_state_shifts_in_PBEsol_eV": 0.13, "slope_of_the_layer's_initial_state_shifts_along_z_in_PBEsol_eV_per_nm": 0.04, "part of the line that is screening by the other layers, in the continuum model, eV": -0.26}], "the_same_atoms_in_the_clean_stack": [{"atom": "Si81", "place": "6.7 Å into the Si from interface 1", "bonds_angstrom": {"Si90": 2.346, "Si69": 2.355, "Si82": 2.358, "Si76": 2.36}, "iao_charge": 0.0, "Si 2p shift, eV": {"HSE06": 0.01, "r²SCAN": 0.01, "PBEsol": 0.01}, "parts_of_PBEsol's_shift_eV": {"initial_state": 0.0, "final_state": 0.01}}, {"atom": "Si62", "place": "8.6 Å into the Si from interface 1", "bonds_angstrom": {"Si77": 2.349, "Si51": 2.349, "Si63": 2.357, "Si72": 2.358}, "iao_charge": 0.0, "Si 2p shift, eV": {"HSE06": -0.01, "r²SCAN": -0.01, "PBEsol": -0.01}, "parts_of_PBEsol's_shift_eV": {"initial_state": -0.02, "final_state": 0.01}}], "with_the_defect": [{"charge": "0", "net_spin_moment_mu_B": 0, "Fermi levels at which our DFT code's HSE06 has it lowest of the charges that stayed at the defect, in eV over the valence edge of Si where that layer comes nearest, in a gap of 1.13 eV": [0.19, 0.67], "place": "6.7 Å into the Si from interface 1", "atoms_with_a_hole": [{"atom": "Si81", "which": "2.1 Å from the defect's centre", "place": "7.0 Å into the Si from interface 1", "bonds_angstrom": {"Si69": 2.361, "Si76": 2.369, "Si90": 2.49}, "bond_angles_degrees": [99, 99, 109], "iao_charge": -0.02, "Si 2p shift, eV": {"HSE06": 0.1, "r²SCAN": 0.01, "PBEsol": 0.01}, "parts_of_PBEsol's_shift_eV": {"initial_state": 0.43, "final_state": -0.42}, "change_eV": {"HSE06": 0.09, "r²SCAN": 0.0, "PBEsol": 0.0}, "parts_of_PBEsol's_change_eV": {"initial_state": 0.43, "final_state": -0.43}, "size_check_eV": 0.0}, {"atom": "Si62", "which": "3.5 Å from the defect's centre", "place": "8.5 Å into the Si from interface 1", "bonds_angstrom": {"Si77": 2.363, "Si63": 2.365, "Si51": 2.426, "Si72": 2.524}, "iao_charge": 0.0, "Si 2p shift, eV": {"HSE06": 0.17, "r²SCAN": 0.14, "PBEsol": 0.12}, "parts_of_PBEsol's_shift_eV": {"initial_state": 0.26, "final_state": -0.14}, "change_eV": {"HSE06": 0.19, "r²SCAN": 0.15, "PBEsol": 0.13}, "parts_of_PBEsol's_change_eV": {"initial_state": 0.28, "final_state": -0.15}, "size_check_eV": 0.01}], "near_atoms_angstrom": {"Si72": [-1.04, 0.34, -1.7], "Si88": [-1.08, -0.35, 1.69], "Si81": [1.02, 1.77, -0.33], "Si80": [1.04, -1.79, 0.22], "Si90": [2.5, 1.77, 1.68], "Si87": [-2.52, 1.71, 1.76], "Si62": [-2.53, -1.69, -1.77], "Si64": [2.52, -1.79, -1.78], "Si98": [0.01, -0.16, 3.76], "Si50": [0.02, 0.12, -3.79], "Si89": [2.68, -1.99, 1.89], "Si76": [-0.03, 3.86, -0.01], "Si66": [-2.69, 2.02, -1.92], "Si86": [-2.69, -2.05, 1.89], "Si69": [2.67, 1.98, -2.0], "Si74": [-0.02, -3.89, 0.05], "Si106": [1.26, 1.82, 3.66]}, "PBEsol's initial-state changes of the near atoms' lines, with no hole, eV": {"Si72 2p": 0.61, "Si88 2p": 0.41, "Si81 2p": 0.43, "Si80 2p": 0.41, "Si90 2p": 0.27, "Si87 2p": 0.21, "Si62 2p": 0.28, "Si64 2p": 0.25, "Si98 2p": -0.08, "Si50 2p": -0.03, "Si89 2p": -0.04, "Si76 2p": -0.09, "Si66 2p": -0.04, "Si86 2p": -0.09, "Si69 2p": -0.08, "Si74 2p": -0.08, "Si106 2p": -0.04}}, {"charge": "−1", "net_spin_moment_mu_B": 1, "hirshfeld_spins_in_dft's_HSE06": {"Si80": 0.31, "Si81": 0.17}, "Fermi levels at which our DFT code's HSE06 has it lowest of the charges that stayed at the defect, in eV over the valence edge of Si where that layer comes nearest, in a gap of 1.13 eV": [0.67, 0.92], "place": "6.7 Å into the Si from interface 1", "atoms_with_a_hole": [{"atom": "Si81", "which": "2.1 Å from the defect's centre", "place": "6.7 Å into the Si from interface 1", "bonds_angstrom": {"Si90": 2.342, "Si69": 2.35, "Si76": 2.391}, "bond_angles_degrees": [101, 104, 104], "iao_charge": -0.22, "Si 2p shift, eV": {"HSE06": -1.16, "r²SCAN": -1.16, "PBEsol": -0.98}, "parts_of_PBEsol's_shift_eV": {"initial_state": -0.64, "final_state": -0.34}, "change_eV": {"HSE06": -1.17, "r²SCAN": -1.17, "PBEsol": -0.99}, "parts_of_PBEsol's_change_eV": {"initial_state": -0.64, "final_state": -0.35}, "size_check_eV": 0.25}, {"atom": "Si62", "which": "3.8 Å from the defect's centre", "place": "8.5 Å into the Si from interface 1", "bonds_angstrom": {"Si77": 2.329, "Si51": 2.354, "Si63": 2.36, "Si72": 2.377}, "iao_charge": -0.02, "Si 2p shift, eV": {"HSE06": -0.46, "r²SCAN": -0.45, "PBEsol": -0.4}, "parts_of_PBEsol's_shift_eV": {"initial_state": -0.36, "final_state": -0.04}, "change_eV": {"HSE06": -0.45, "r²SCAN": -0.44, "PBEsol": -0.39}, "parts_of_PBEsol's_change_eV": {"initial_state": -0.35, "final_state": -0.04}, "size_check_eV": 0.05}], "near_atoms_angstrom": {"Si88": [-1.36, -0.01, 1.29], "Si72": [-1.38, -0.01, -1.37], "Si81": [1.28, 1.72, -0.03], "Si80": [1.32, -1.79, -0.04], "Si98": [-0.01, -0.02, 3.37], "Si50": [-0.03, 0.0, -3.48], "Si87": [-2.68, 1.93, 1.79], "Si86": [-2.7, -1.92, 1.78], "Si76": [0.08, 3.78, 0.04], "Si66": [-2.71, 1.91, -1.85], "Si74": [0.06, -3.8, -0.01], "Si62": [-2.73, -1.91, -1.84], "Si90": [2.72, 1.96, 1.81], "Si89": [2.75, -1.93, 1.81], "Si69": [2.71, 1.95, -1.88], "Si64": [2.73, -1.92, -1.91], "Si106": [1.28, 1.92, 3.66]}, "PBEsol's initial-state changes of the near atoms' lines, with no hole, eV": {"Si88 2p": 0.27, "Si72 2p": 0.31, "Si81 2p": -0.64, "Si80 2p": -0.42, "Si98 2p": -0.07, "Si50 2p": 0.06, "Si87 2p": -0.33, "Si86 2p": -0.36, "Si76 2p": -0.37, "Si66 2p": -0.31, "Si74 2p": -0.35, "Si62 2p": -0.35, "Si90 2p": -0.43, "Si89 2p": -0.36, "Si69 2p": -0.43, "Si64 2p": -0.36, "Si106 2p": -0.32}}, {"charge": "−2", "net_spin_moment_mu_B": 0, "Fermi levels at which our DFT code's HSE06 has it lowest of the charges that stayed at the defect, in eV over the valence edge of Si where that layer comes nearest, in a gap of 1.13 eV": [0.92, 1.13], "place": "6.7 Å into the Si from interface 1", "new_bonds_angstrom": {"Si72–Si80": 2.63, "Si72–Si81": 2.64, "Si72–Si88": 2.62}, "atoms_with_a_hole": [{"atom": "Si81", "which": "2.1 Å from the defect's centre", "place": "6.9 Å into the Si from interface 1", "bonds_angstrom": {"Si69": 2.361, "Si76": 2.364, "Si90": 2.41, "Si72": 2.638}, "iao_charge": -0.11, "Si 2p shift, eV": {"HSE06": -1.0, "r²SCAN": -0.99, "PBEsol": -0.85}, "parts_of_PBEsol's_shift_eV": {"initial_state": -0.68, "final_state": -0.17}, "change_eV": {"HSE06": -1.02, "r²SCAN": -1.01, "PBEsol": -0.86}, "parts_of_PBEsol's_change_eV": {"initial_state": -0.68, "final_state": -0.18}, "size_check_eV": 0.03}, {"atom": "Si62", "which": "3.5 Å from the defect's centre", "place": "8.4 Å into the Si from interface 1", "bonds_angstrom": {"Si77": 2.355, "Si63": 2.358, "Si51": 2.411}, "bond_angles_degrees": [100, 101, 108], "iao_charge": -0.11, "Si 2p shift, eV": {"HSE06": -1.0, "r²SCAN": -0.99, "PBEsol": -0.84}, "parts_of_PBEsol's_shift_eV": {"initial_state": -0.68, "final_state": -0.16}, "change_eV": {"HSE06": -0.99, "r²SCAN": -0.98, "PBEsol": -0.83}, "parts_of_PBEsol's_change_eV": {"initial_state": -0.66, "final_state": -0.17}, "size_check_eV": 0.03}], "near_atoms_angstrom": {"Si72": [-0.68, 0.0, -0.97], "Si88": [-1.43, -0.01, 1.54], "Si80": [1.11, -1.78, -0.24], "Si81": [1.12, 1.78, -0.23], "Si50": [0.04, 0.0, -3.49], "Si66": [-2.48, 1.77, -1.74], "Si62": [-2.5, -1.77, -1.74], "Si98": [-0.1, -0.03, 3.54], "Si89": [2.57, -1.88, 1.69], "Si90": [2.56, 1.89, 1.71], "Si86": [-2.76, -1.92, 1.85], "Si87": [-2.74, 1.93, 1.87], "Si76": [0.02, 3.85, 0.01], "Si74": [0.01, -3.86, -0.04], "Si64": [2.72, -1.94, -1.96], "Si69": [2.72, 1.95, -1.95], "Si106": [1.22, 1.91, 3.64]}, "PBEsol's initial-state changes of the near atoms' lines, with no hole, eV": {"Si72 2p": 0.38, "Si88 2p": -0.68, "Si80 2p": -0.59, "Si81 2p": -0.68, "Si50 2p": -0.62, "Si66 2p": -0.56, "Si62 2p": -0.66, "Si98 2p": -0.45, "Si89 2p": -0.35, "Si90 2p": -0.39, "Si86 2p": -0.66, "Si87 2p": -0.65, "Si76 2p": -0.64, "Si74 2p": -0.64, "Si64 2p": -0.62, "Si69 2p": -0.64, "Si106 2p": -0.51}}], "agreement_of_the_functionals_on_the_changes": {"margin": 0.1, "all methods": {"on_each_atom's_sign": {"agree": 5, "disagree": 0, "too_close_to_tell": 1}, "on_each_pair's_order": {"agree": 13, "disagree": 0, "too_close_to_tell": 2}}, "r²SCAN against HSE06": {"on_each_atom's_sign": {"agree": 5, "disagree": 0, "too_close_to_tell": 1}, "on_each_pair's_order": {"agree": 13, "disagree": 0, "too_close_to_tell": 2}, "mean_difference": -0.0167, "mean_absolute_difference_as_percent_of_the_mean_size": 4.1, "mean_absolute_difference_in_changes_between_atoms_as_percent_of_their_mean_size": 6.2}, "PBEsol against HSE06": {"on_each_atom's_sign": {"agree": 5, "disagree": 0, "too_close_to_tell": 1}, "on_each_pair's_order": {"agree": 13, "disagree": 0, "too_close_to_tell": 2}, "mean_difference": 0.0683, "mean_absolute_difference_as_percent_of_the_mean_size": 18.2, "mean_absolute_difference_in_changes_between_atoms_as_percent_of_their_mean_size": 19.8}}, "median minutes for one hole on 32 CPUs, with each functional starting from the last one's orbitals": {"PBEsol": 3.4, "r²SCAN": 4.2, "HSE06": 13.7}, "run_times": ["single points of the ground state in VASP, in PBEsol, then r²SCAN, then HSE06, 4 runs (230 to 231 atoms): 1,353 to 4,511 s each on 32 vCPUs (AMD EPYC).", "single points with a core hole in VASP, in PBEsol, then r²SCAN, then HSE06, 12 runs (230 to 231 atoms): 803 to 3,151 s each on 32 vCPUs (AMD EPYC, Intel Xeon).", "single points with a core hole in VASP, in PBEsol, then r²SCAN (230 atoms): 648 s on 32 vCPUs (AMD EPYC)."]}